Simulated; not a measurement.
{"formula": "PdVS2", "space_group": "R3m", "property": "plasma frequency and Fermi velocity", "method": {"name": "r²SCAN", "program": "The DFT code and BoltzTraP2 26.3.1", "known_error": "In our tests on 28 metals, its plasma frequencies missed the measured ones by 13% in the median and were mostly too high, most of all in the magnets Fe and FeSn, at 1.7 and 2.6 times the measured."}, "notes": ["BoltzTraP2 interpolated the bands from 319 irreducible k-points. The sums over the Fermi surface are at 300 K, without spin–orbit coupling. The plasma frequency is Drude's, unscreened. All electrons are taken to have one mean free path λ, which isn't calculated. Correlations that make electrons heavier are left out."], "values": {"plasma_frequency_eV": 2.53, "rms_fermi_velocity_1e5_m_per_s": 2.72, "resistivity_times_mean_free_path_1e-16_ohm_m2": 22.2, "lowest_plasma_frequency_eV": 2.49, "highest_plasma_frequency_eV": 2.6, "resistivity_times_mean_free_path_along_best_axis_1e-16_ohm_m2": 21.4, "resistivity_times_mean_free_path_along_worst_axis_1e-16_ohm_m2": 22.6}, "structure": {"cell": {"a": 3.288, "c": 20.07}, "sites": [["Pd", "3a", 0, 0, 0], ["V", "3a", 0, 0, 0.1425], ["S", "3a", 0, 0, 0.7414], ["S", "3a", 0, 0, 0.8817]], "relaxed_in": "r²SCAN", "starting_structure": "a calculated one from the Alexandria database"}, "ground_state": {"method": "r²SCAN", "program": "dft", "energy_above_hull_meV_per_atom": 146, "magnetic_order": "none"}, "notes_on_the_results": {"notes": ["The plasma frequency is 2.49 eV in the ab plane and 2.60 along c, with a root mean square of 2.53. On their own k-mesh, these sums have 0.52 states per eV and atom at the Fermi level.", "The resistivity times λ is 22.6 × 10⁻¹⁶ Ω m² in the ab plane and 21.4 along c, with a harmonic mean of 22.2.", "The remaining notes are on the crystal's structure and ground state.", "Another structure of this formula, one from OQMD in space group P6_3/mmc, lies 54 meV per atom below the crystal."]}, "run_times": {"this_property": ["r²SCAN single point with band energies, 3 runs (4 atoms, 722 k-points): from 17 s (bands at 144 k-points) to 24 s (bands at 319 k-points) on 4 vCPUs (Intel Xeon), summing to 64 s.", "BoltzTraP2, band interpolation and Boltzmann transport, 2 runs (4 atoms, 2 bands): 2 s (144 irreducible k-points) and 2 s (319 irreducible k-points) on 4 vCPUs (AMD EPYC).", "Together these used 4.5 vCPU-minutes."]}}